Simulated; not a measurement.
{"formula": "MnNi2InN", "space_group": "P4/mmm", "property": "orbital make-up of the electronic states", "method": {"name": "r²SCAN, with Löwdin's projections of the states", "program": "our DFT code", "known_error": "In our tests on 61 crystals, our DFT code and VASP agreed within 0.05 eV on a centre and 1 point on a share nine times in ten, but another choice of orbitals often changes a share by 10 to 60% of itself, and typically moves a centre by 0.1 eV, or by 0.3 for an early metal's d and 0.7 for a metal's p."}, "notes": ["Our DFT code projects the states on free atoms' orbitals, made orthogonal by Löwdin's method, and our own script averages over energy, so counts and shares are approximate.", "A shell's centre is the mean energy of the middle 80% of its filled states, over all its element's atoms, and its marks are the means around their 10% and 90% points. Its count includes its share of the bonds, so a formally empty shell has one too.", "What a shell has below the lowest energy that is counted, as in the 2s bands of N, O and F, is left out, so its count can be short.", "Energies are from the Fermi level, and states are counted down to −12 eV, or −17 for In 5s. A shell may have gaps between its marks, so its centre is a mean and needn't be a level. Weight in a distant band can pull a mark far out, and the centre too.", "Densities of states are of both spins, and are converged to about 5%, except beside narrow peaks and in dips. Those at the Fermi level are averaged over about 0.1 eV, so beside a steep edge they take in its tail.", "The rest of the states lies in shells that aren't named, such as most elements' outer s, or in no orbital, as between the atoms. Most metals' empty p shells aren't projected on, so their neighbours' counts and shares take in part of that weight.", "These states are calculated without spin–orbit coupling, which would split In 5p.", "The remaining notes are on the crystal's structure and ground state.", "r²SCAN can give a metal moments that are too large, or that the real one lacks, and can choose the wrong order."], "structure": {"cell": {"a": 3.946, "c": 3.841}, "sites": [["Mn", "1a", 0, 0, 0], ["Ni", "2e", 0, 0.5, 0.5], ["In", "1c", 0.5, 0.5, 0], ["N", "1b", 0, 0, 0.5]], "relaxed_in": "r²SCAN", "starting_structure": "a calculated one from the Alexandria database"}, "values": {"filled_shells": {"Mn 3d": {"electrons_per_atom": 5.6, "centre_eV": -3.16, "lower_mark_eV": -6.1, "upper_mark_eV": -1.0}, "Ni 3d": {"electrons_per_atom": 8.8, "centre_eV": -2.05, "lower_mark_eV": -4.2, "upper_mark_eV": -0.8}, "In 5s": {"electrons_per_atom": 1.3, "centre_eV": -7.13, "lower_mark_eV": -9.0, "upper_mark_eV": -3.2}, "In 5p": {"electrons_per_atom": 2.4, "centre_eV": -3.89, "lower_mark_eV": -7.4, "upper_mark_eV": -1.4}, "N 2p": {"electrons_per_atom": 4.3, "centre_eV": -6.24, "lower_mark_eV": -8.1, "upper_mark_eV": -2.5}}, "states_at_the_fermi_level_per_eV_per_atom": 0.46, "mean_states_per_eV_per_atom_in_ranges_from_the_fermi_level": {"−1.5 to 0 eV": 0.88, "−0.3 to 0 eV": 0.4, "0 to 0.3 eV": 0.53, "0 to 1.5 eV": 0.41}, "shares_at_the_fermi_level_percent": {"Ni 3d": 42, "Mn 3d": 31, "In 5p": 9, "N 2p": 7, "In 5s": 5, "the rest": 6}, "states_at_the_fermi_level_per_eV_per_atom_of_its_element": {"Mn 3d": 0.71, "Ni 3d": 0.47, "In 5s": 0.12, "In 5p": 0.2, "N 2p": 0.16}}, "ground_state": {"method": "r²SCAN", "program": "our DFT code", "energy_above_hull_meV_per_atom": 112, "magnetic_order": "antiferromagnetic"}, "notes_on_the_results": {"notes": ["Within 1.5 eV of the Fermi level the density of states, per eV and atom and averaged over about 0.1 eV, is highest (2.26) at the lower end of that range. Within 1.5 eV of the Fermi level it is lowest (0.26) at +0.45 eV."]}, "run_times": {"this_property": ["Our DFT code, r²SCAN single point with density of states (10 atoms, 405 k-points, 2,601-point k-mesh for the density of states, spin-polarised): 20 s on 16 vCPUs (Intel Xeon)."]}}